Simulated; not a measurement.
{"formula": "Ca3InN3", "space_group": "Cmcm", "property": "spin–orbit splittings at the band edges", "method": {"name": "r²SCAN with spin–orbit coupling", "program": "dft", "known_error": "In our tests on 11 semiconductors with no atom heavier than tellurium, r²SCAN's split-off energies were typically 5% under the measured ones (in Carrier and Wei, arXiv:cond-mat/0403409), while its gaps are usually too narrow, and its spin splittings have had only one test against measurement (Sakano et al., arXiv:1205.3005)."}, "notes": ["The bands, and so the gap, were made self-consistent with spin–orbit coupling, with no atom moved.", "The crystal has an inversion, which with time reversal keeps every level twofold, so no band's spins are split."], "caution": "The crystal's structure or ground state is in some doubt; see the notes after the results.", "structure": {"cell": {"a": 9.132, "b": 10.407, "c": 5.031}, "sites": [["Ca", "4c", 0, 0.1026, 0.25], ["Ca", "8g", 0.2464, 0.3791, 0.25], ["In", "4c", 0, 0.6707, 0.25], ["N", "4c", 0, 0.881, 0.25], ["N", "8g", 0.2227, 0.6233, 0.25]], "relaxed_in": "r²SCAN", "starting_structure": "a calculated one from the Open Quantum Materials Database"}, "values": {"r²SCAN_gap_without_the_coupling_eV": 0.42, "r²SCAN_gap_with_the_coupling_eV": 0.42, "valence_top_at": "Γ", "conduction_bottom_at": "Γ", "valence_spin_splitting_meV": 0, "valence_spin_splitting_coefficient_α_eV_Å": 0, "conduction_spin_splitting_meV": 0, "conduction_spin_splitting_coefficient_α_eV_Å": 0}, "ground_state": {"method": "r²SCAN", "program": "dft", "energy_above_hull_meV_per_atom": 57, "magnetic_order": "none"}, "notes_on_the_results": {"notes": ["Without the coupling, neither edge is a threefold level that lies clear of the other bands, so no split-off energy is given.", "The remaining notes are on the crystal's structure and ground state.", "In r²SCAN, a gap as narrow as this crystal's is often half the real one, or less."]}, "run_times": {"this_property": ["r²SCAN+SOC single point with band energies (14 atoms, 64 k-points, with a search for the band edges over many further k-points): 19 s on 16 vCPUs (AMD EPYC)."]}}